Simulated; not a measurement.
{"film": "amorphous In–Zn oxide (In:Zn = 1:1)", "defect": "one added H", "method": "Plane-wave PAW DFT in VASP 6.6.1, with the potentials In_d, Ga_d_GW, Zn, O and H, at 450 eV, in a periodic amorphous cell of about 72 metal atoms, made self-consistent at the one k-point (¼, ¼, ¼). Each run begins with a rough one in PBEsol, which in a charged cell gives a BRMIX warning, as it starts from neutral atoms. Every run is a single point at a structure that r²SCAN relaxed in our DFT code, in a cell that a learned potential had quenched. A defect's structure is a minimum from a search about one site. It needn't be the lowest there, nor its charge the stable one. The cell has one defect for about 100 O, and a uniform background cancels any charge. Its O are matched to the perfect film's by the least movement, which also names any vacant site, and a distance from the defect is from the nearest of that site and its H. The O K edge is the absorption of X-rays by one O's 1s electron, in the dipole approximation, as the mean of three polarisations. The cell is made self-consistent, without spin, with a whole 1s electron or half of one taken from that O and from the cell, in the meta-GGA r²SCAN or LAK. With that density held, the empty levels are found at four special k-points. A line's energy is its level, plus the cost in total energy of the whole hole in the same functional, plus one constant for each method, which puts crystalline ZnO's highest peak at 537.6 eV, the median of seven published spectra, which span 1.1 eV. Lines are Gaussians, 1 eV wide at half height, and there are no vibrations or excitations of a second electron. Everything is for 528 to 548 eV. The edge is where the cross-section first reaches 0.25 Mb, the mean energy is weighted by it, and a peak is a maximum that stands out by 3% of the highest. An initial-state shift is the depth of r²SCAN's 1s level with no hole, less the mean in the perfect cell. For that, the levels of the half of the atoms that lie furthest from the defect are aligned with the perfect cell's. The O is the hydroxyl's, or at a vacancy the one within 4 Å whose level the vacancy changes most, up or down. It's compared with the O at the same site of the perfect film. A film's spectrum would be the mean over all its O. The initial-state shifts aren't corrected for the charged defect's periodic images or background. In, Ga and Zn count as bonded to O within 2.65, 2.35 and 2.5 Å, and to H within 2.45, 2.2 and 2.25, and H to O within 1.3.", "film's_making": "The film is modelled by 7 cubic, periodic and stoichiometric cells of 162 atoms, with no surface and no hydrogen of their own. A learned potential cooled each from a melt, at 10 K/ps from 1,900 to 700 K, at no pressure. 5 more of this film's cells were dropped for beginning to crystallise. r²SCAN relaxed the cells to zero pressure, though a cube keeps a shear stress of about 1 GPa, and aged them: it put a vacancy (neutral, and +2) or a proton at each O, or a hydride beside each metal atom, relaxed, undid that and relaxed again, and kept any form that was over 0.04 eV lower with no O–O or metal–metal bond. A wider search can still find lower ones. A sputtered or ALD film isn't made so, and its structure may differ.", "known_errors": "At three sites in r²SCAN with a whole hole, a 3×3×3 mesh in place of the four k-points changed the cross-section by 1% on average, and moved the edge and peaks by at most 0.1 eV, though a faint peak can come or go. No larger cell was tried, and no second code has repeated a spectrum.", "lab_check": "Six measured peaks of crystalline β-Ga₂O₃, In₂O₃ and Mg(OH)₂ were compared with our nearest ones. On the scale that we had fixed beforehand, from the highest peaks of ZnO and MgO, r²SCAN's with a whole hole were 1.0 eV off on average, or 30% of the peaks' spacing, which misses our bar of 15%. That matched different peaks of MgO, so after seeing the spectra we set the scale here on ZnO alone. On it the miss is 0.5 eV (15%) with a whole hole in either functional, which is no fresh test. Half a hole does as well on the oxides, but gives no separate first peak in the hydroxide. The heights weren't checked, and we found no measured spectrum of a film like these or of a defect.", "series": "O K edges: added H atoms in amorphous In–Zn oxide (In:Zn = 1:1)", "cell": {"name": "cell 7, site 147", "atoms_with_no_defect": "In36 Zn36 O90", "side_Å": 12.81, "film's_density_g/cm³": 6.32}, "charge": "+1", "hydrogen_is": "a hydroxyl", "atoms_within_4_Å_of_the_defect_or_described_below,_by_their_numbers_in_this_cell,_xyz_in_Å": "H 162: 0.00 0.00 0.00; O 73: -0.85 0.29 0.40; O 79: 1.44 -0.16 -1.23; Zn 50: 0.07 1.88 1.35; Zn 60: -1.99 -0.60 -1.09; Zn 52: -1.59 -1.18 1.65; O 106: 1.92 0.93 1.55; O 147: 0.11 -1.96 1.93; Zn 38: 0.88 -1.95 -1.89; O 119: 0.07 2.84 -0.38; In 32: 1.17 1.73 -2.09; Zn 71: 2.96 0.05 -0.04; O 80: -1.01 -1.77 -2.24; In 2: 1.76 -0.91 2.62; O 110: -2.89 -1.78 0.27; Zn 37: 0.65 -3.42 0.92; O 92: -0.30 1.22 -3.46; O 138: -2.91 0.68 -2.23; O 81: 1.53 -3.44 -0.90; O 116: 3.53 -1.42 1.09", "O": "atom 73", "is": "a hydroxyl's O", "neighbours_(and_how_many_O_each_metal_has)": "Zn at 2.07 Å (4 O), Zn at 2.07 Å (4 O), Zn at 2.07 Å (4 O); H at 0.987 Å", "from_the_defect_Å": 0.99, "in_the_perfect_film": "Zn at 1.98 Å (4 O), Zn at 1.99 Å (4 O), Zn at 2.04 Å (4 O), In at 2.24 Å (5 O)", "moved_from_there_Å": 0.78, "initial-state_shift_in_r²SCAN_eV": 0.73, "of_which_the_change_from_the_perfect_film_eV": 0.92, "absorption_in_the_perfect_film": {"cross-section_in_Mb_at_every_0.5_eV_from_528_eV": {"r²SCAN, whole hole": "0.00 0.00 0.00 0.00 0.01 0.02 0.07 0.14 0.27 0.51 0.85 1.11 1.06 0.84 0.69 0.68 0.77 0.87 0.90 0.85 0.68 0.56 0.57 0.55 0.53 0.52 0.47 0.45 0.45 0.43 0.41 0.37 0.34 0.38 0.39 0.38 0.36 0.35 0.35 0.33 0.33", "r²SCAN, half a hole": "0.00 0.00 0.00 0.01 0.03 0.06 0.11 0.19 0.31 0.48 0.72 0.99 1.07 0.98 0.88 0.84 0.85 0.94 1.02 0.96 0.83 0.80 0.77 0.71 0.70 0.64 0.60 0.60 0.56 0.54 0.49 0.44 0.46 0.47 0.45 0.43 0.42 0.41 0.38 0.38 0.38", "LAK, whole hole": "0.00 0.00 0.00 0.00 0.01 0.03 0.08 0.15 0.29 0.56 0.92 1.13 1.02 0.79 0.64 0.65 0.75 0.83 0.85 0.81 0.64 0.54 0.55 0.53 0.51 0.50 0.45 0.42 0.43 0.43 0.40 0.36 0.34 0.37 0.38 0.37 0.35 0.35 0.34 0.32 0.33"}, "peaks_in_eV_(and_Mb)": {"r²SCAN, whole hole": "533.7 (1.13), 536.9 (0.90), 544.9 (0.39)", "r²SCAN, half a hole": "533.9 (1.07), 537.1 (1.02), 544.4 (0.47)", "LAK, whole hole": "533.5 (1.14), 536.9 (0.85), 545.0 (0.38)"}, "edge_eV": {"r²SCAN, whole hole": 531.93, "r²SCAN, half a hole": 531.77, "LAK, whole hole": 531.88}, "mean_energy_eV": {"r²SCAN, whole hole": 538.45, "r²SCAN, half a hole": 538.66, "LAK, whole hole": 538.39}}, "absorption_with_the_defect": {"cross-section_in_Mb_at_every_0.5_eV_from_528_eV": {"r²SCAN, whole hole": "0.00 0.00 0.00 0.00 0.00 0.00 0.00 0.00 0.02 0.05 0.11 0.21 0.35 0.57 0.74 0.89 1.04 1.07 1.16 1.41 1.59 1.46 1.13 0.85 0.69 0.58 0.52 0.46 0.40 0.37 0.39 0.44 0.46 0.44 0.42 0.40 0.39 0.39 0.35 0.29 0.27", "r²SCAN, half a hole": "0.00 0.00 0.00 0.00 0.00 0.00 0.00 0.02 0.04 0.08 0.13 0.20 0.31 0.42 0.52 0.62 0.71 0.79 0.89 1.00 1.15 1.39 1.53 1.51 1.37 1.14 0.92 0.68 0.54 0.52 0.57 0.61 0.58 0.55 0.52 0.51 0.53 0.49 0.40 0.35 0.35", "LAK, whole hole": "0.00 0.00 0.00 0.00 0.00 0.00 0.00 0.00 0.02 0.05 0.11 0.20 0.34 0.57 0.77 0.92 1.06 1.09 1.14 1.37 1.55 1.40 1.10 0.84 0.67 0.57 0.50 0.45 0.39 0.35 0.37 0.41 0.44 0.44 0.43 0.41 0.40 0.38 0.35 0.29 0.26"}, "peaks_in_eV_(and_Mb)": {"r²SCAN, whole hole": "538.0 (1.60), 544.0 (0.46)", "r²SCAN, half a hole": "539.1 (1.54), 543.5 (0.61)", "LAK, whole hole": "538.0 (1.55), 544.2 (0.45)"}, "edge_eV": {"r²SCAN, whole hole": 533.68, "r²SCAN, half a hole": 533.74, "LAK, whole hole": 533.73}, "mean_energy_eV": {"r²SCAN, whole hole": 539.36, "r²SCAN, half a hole": 540.09, "LAK, whole hole": 539.35}}, "change_from_the_perfect_film_eV": {"edge": {"r²SCAN, whole hole": 1.75, "r²SCAN, half a hole": 1.97, "LAK, whole hole": 1.85}, "mean energy": {"r²SCAN, whole hole": 0.91, "r²SCAN, half a hole": 1.43, "LAK, whole hole": 0.96}}, "run_times": ["r²SCAN ground state, with core levels and field gradients, in VASP, 2 runs (162 to 163 atoms): 746 to 818 s each on 16 vCPUs (AMD EPYC).", "r²SCAN single point with a core hole, and its absorption at that density, in VASP, 2 runs (162 to 163 atoms): 1,754 to 2,361 s each on 16 vCPUs (AMD EPYC, Intel Xeon).", "r²SCAN single point with half a core hole, and its absorption at that density, in VASP, 2 runs (162 to 163 atoms): 1,029 to 2,342 s each on 16 vCPUs (AMD EPYC).", "LAK single point with a core hole, and its absorption at that density, in VASP, 2 runs (162 to 163 atoms): 1,962 to 2,214 s each on 16 vCPUs (AMD EPYC, Intel Xeon).", "LAK ground state, with core levels and field gradients, in VASP, 2 runs (162 to 163 atoms): 784 to 999 s each on 16 vCPUs (AMD EPYC)."]}